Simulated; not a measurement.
{"series": "A free film of tetragonal (P4₂/nmc) Hf0.5Zr0.5O2 with (110) faces, 6 layers of cations thick, bare", "what_changes": "the strain", "about": "These values are gathered from the members' own records, and the series may have further members that aren't given here. A pair of members is compared in the methods that have both. The methods disagree on it if two put it in opposite orders, each by more than any stated margin, and it's otherwise too close to tell if one is within that margin. Signs are counted likewise. A percentage is null where the mean size is within the margin. Agreement between methods doesn't show that they're right.", "quantities": [{"quantity": "the mean surface energy of its two faces, in J/m²", "methods_and_checks": ["Single points, in VASP unless another code is named, on r²SCAN+rVV10 structures that the learned potential PET-MAD searched, at 0 K with static nuclei. One-shot HSE06 is HSE06's energy and levels on r²SCAN+rVV10's orbitals, without self-consistency. r²SCAN+rVV10's bare surface energies, as means over Wulff shapes, against 17 measured on oxides, nearly all by calorimetry on powders: 28% off on average (our mark is 25%), and 7 are too large in size; the changes between them are 79% off (mark 50%), and 37 of 49 go the right way. This missed our marks. The measurements disagree too: monoclinic ZrO2 has 3.45 J/m² by its heat of solution (Radha et al., 2009), and 1.93 by that of adsorbing water (Drazin and Castro, 2015). r²SCAN+rVV10's shifts of the outer atoms, against 18 from diffraction on TiO2, Al2O3, MgO and ZnO: 64% off on average (our mark is 40%), and 12 are too large in size; 16 of 18 have the right sign. This missed our marks. A search with twice the effort, from another seed, found a lower form, by over 0.02 J/m², in 0 of 40 bare films that keep their phase. The largest gain was 0.00 J/m², or 0% of their mean surface energy. The records give the forms so found, but a film with no such start may have missed as much."], "members": [{"member": "at -3% biaxial strain", "note": "A film that we count as having left this phase is 0.55 J/m² lower in r²SCAN+rVV10. Any faces with which it leaves its phase are passed over, so its faces needn't be those that it has at other thicknesses.", "r²SCAN+rVV10": 1.98, "r²SCAN": 1.683, "PBEsol": 1.656, "LDA": 2.027, "one-shot HSE06": 1.582, "HSE06": 1.581}, {"member": "at -1.5% biaxial strain", "note": "A film that we count as having left this phase is 0.56 J/m² lower in r²SCAN+rVV10. Any faces with which it leaves its phase are passed over, so its faces needn't be those that it has at other thicknesses.", "r²SCAN+rVV10": 2.095, "r²SCAN": 1.81, "PBEsol": 1.767, "LDA": 2.112, "one-shot HSE06": 1.704, "HSE06": 1.702}, {"member": "at its crystal's own lattice", "note": "A film that we count as having left this phase is 0.64 J/m² lower in r²SCAN+rVV10. Any faces with which it leaves its phase are passed over, so its faces needn't be those that it has at other thicknesses.", "r²SCAN+rVV10": 2.193, "r²SCAN": 1.92, "PBEsol": 1.862, "LDA": 2.189, "one-shot HSE06": 1.813, "HSE06": 1.811}, {"member": "at +1.5% biaxial strain", "note": "It keeps its phase only while its symmetry is held.", "r²SCAN+rVV10": 2.279, "r²SCAN": 2.018, "PBEsol": 1.949, "LDA": 2.259, "one-shot HSE06": 1.914, "HSE06": 1.911}, {"member": "at +3% biaxial strain", "note": "It keeps its phase only while its symmetry is held.", "r²SCAN+rVV10": 2.36, "r²SCAN": 2.11, "PBEsol": 2.03, "LDA": 2.325, "one-shot HSE06": 2.01, "HSE06": 2.007}, {"member": "with its lattice free", "note": "It isn't the lowest form, as even at the crystal's own lattice a film that we count as having left this phase lies 0.55 J/m² lower in r²SCAN+rVV10.", "r²SCAN+rVV10": 2.103, "r²SCAN": 1.858, "PBEsol": 1.76, "LDA": 2.0, "one-shot HSE06": 1.719, "HSE06": 1.716}], "agreement": {"margin": 0.02, "all methods": {"on_each_member's_sign": {"agree": 6, "disagree": 0}, "on_each_pair's_order": {"agree": 13, "disagree": 2}}, "r²SCAN against r²SCAN+rVV10": {"on_each_member's_sign": {"agree": 6, "disagree": 0}, "on_each_pair's_order": {"agree": 14, "disagree": 0, "too_close_to_tell": 1}, "mean_difference": -0.269, "mean_absolute_difference_as_percent_of_the_mean_size": 12.4, "mean_absolute_difference_in_changes_between_members_as_percent_of_their_mean_size": 14.8}, "PBEsol against r²SCAN+rVV10": {"on_each_member's_sign": {"agree": 6, "disagree": 0}, "on_each_pair's_order": {"agree": 14, "disagree": 0, "too_close_to_tell": 1}, "mean_difference": -0.331, "mean_absolute_difference_as_percent_of_the_mean_size": 15.3, "mean_absolute_difference_in_changes_between_members_as_percent_of_their_mean_size": 4.1}, "LDA against r²SCAN+rVV10": {"on_each_member's_sign": {"agree": 6, "disagree": 0}, "on_each_pair's_order": {"agree": 13, "disagree": 1, "too_close_to_tell": 1}, "mean_difference": -0.0163, "mean_absolute_difference_as_percent_of_the_mean_size": 1.7, "mean_absolute_difference_in_changes_between_members_as_percent_of_their_mean_size": 36.3}, "one-shot HSE06 against r²SCAN+rVV10": {"on_each_member's_sign": {"agree": 6, "disagree": 0}, "on_each_pair's_order": {"agree": 14, "disagree": 0, "too_close_to_tell": 1}, "mean_difference": -0.378, "mean_absolute_difference_as_percent_of_the_mean_size": 17.4, "mean_absolute_difference_in_changes_between_members_as_percent_of_their_mean_size": 12.7}, "HSE06 against r²SCAN+rVV10": {"on_each_member's_sign": {"agree": 6, "disagree": 0}, "on_each_pair's_order": {"agree": 14, "disagree": 0, "too_close_to_tell": 1}, "mean_difference": -0.38, "mean_absolute_difference_as_percent_of_the_mean_size": 17.5, "mean_absolute_difference_in_changes_between_members_as_percent_of_their_mean_size": 12.2}}}, {"quantity": "the film's energy over the compound's usual crystal, in meV per cation", "methods_and_checks": ["Single points, in VASP unless another code is named, on r²SCAN+rVV10 structures that the learned potential PET-MAD searched, at 0 K with static nuclei. One-shot HSE06 is HSE06's energy and levels on r²SCAN+rVV10's orbitals, without self-consistency. r²SCAN+rVV10's bare surface energies, as means over Wulff shapes, against 17 measured on oxides, nearly all by calorimetry on powders: 28% off on average (our mark is 25%), and 7 are too large in size; the changes between them are 79% off (mark 50%), and 37 of 49 go the right way. This missed our marks. The measurements disagree too: monoclinic ZrO2 has 3.45 J/m² by its heat of solution (Radha et al., 2009), and 1.93 by that of adsorbing water (Drazin and Castro, 2015). r²SCAN+rVV10's shifts of the outer atoms, against 18 from diffraction on TiO2, Al2O3, MgO and ZnO: 64% off on average (our mark is 40%), and 12 are too large in size; 16 of 18 have the right sign. This missed our marks. A search with twice the effort, from another seed, found a lower form, by over 0.02 J/m², in 0 of 40 bare films that keep their phase. The largest gain was 0.00 J/m², or 0% of their mean surface energy. The records give the forms so found, but a film with no such start may have missed as much."], "members": [{"member": "at -3% biaxial strain", "note": "A film that we count as having left this phase is 0.55 J/m² lower in r²SCAN+rVV10. Any faces with which it leaves its phase are passed over, so its faces needn't be those that it has at other thicknesses.", "r²SCAN+rVV10": 697.2, "r²SCAN": 656.8, "PBEsol": 609.6, "LDA": 629.8, "one-shot HSE06": 622.0, "HSE06": 620.0}, {"member": "at -1.5% biaxial strain", "note": "A film that we count as having left this phase is 0.56 J/m² lower in r²SCAN+rVV10. Any faces with which it leaves its phase are passed over, so its faces needn't be those that it has at other thicknesses.", "r²SCAN+rVV10": 671.7, "r²SCAN": 623.9, "PBEsol": 590.0, "LDA": 633.5, "one-shot HSE06": 597.8, "HSE06": 596.1}, {"member": "at its crystal's own lattice", "note": "A film that we count as having left this phase is 0.64 J/m² lower in r²SCAN+rVV10. Any faces with which it leaves its phase are passed over, so its faces needn't be those that it has at other thicknesses.", "r²SCAN+rVV10": 693.1, "r²SCAN": 637.9, "PBEsol": 614.8, "LDA": 681.8, "one-shot HSE06": 620.5, "HSE06": 618.8}, {"member": "at +1.5% biaxial strain", "note": "It keeps its phase only while its symmetry is held.", "r²SCAN+rVV10": 755.3, "r²SCAN": 692.7, "PBEsol": 677.9, "LDA": 767.9, "one-shot HSE06": 683.6, "HSE06": 682.2}, {"member": "at +3% biaxial strain", "note": "It keeps its phase only while its symmetry is held.", "r²SCAN+rVV10": 852.1, "r²SCAN": 782.5, "PBEsol": 773.4, "LDA": 885.4, "one-shot HSE06": 780.3, "HSE06": 779.0}, {"member": "with its lattice free", "note": "It isn't the lowest form, as even at the crystal's own lattice a film that we count as having left this phase lies 0.55 J/m² lower in r²SCAN+rVV10.", "r²SCAN+rVV10": 668.6, "r²SCAN": 621.0, "PBEsol": 586.8, "LDA": 630.2, "one-shot HSE06": 594.8, "HSE06": 593.0}], "agreement": {"margin": 3.0, "all methods": {"on_each_member's_sign": {"agree": 6, "disagree": 0}, "on_each_pair's_order": {"agree": 11, "disagree": 2, "too_close_to_tell": 2}}, "r²SCAN against r²SCAN+rVV10": {"on_each_member's_sign": {"agree": 6, "disagree": 0}, "on_each_pair's_order": {"agree": 14, "disagree": 0, "too_close_to_tell": 1}, "mean_difference": -53.9, "mean_absolute_difference_as_percent_of_the_mean_size": 7.5, "mean_absolute_difference_in_changes_between_members_as_percent_of_their_mean_size": 16.9}, "PBEsol against r²SCAN+rVV10": {"on_each_member's_sign": {"agree": 6, "disagree": 0}, "on_each_pair's_order": {"agree": 14, "disagree": 1}, "mean_difference": -80.9, "mean_absolute_difference_as_percent_of_the_mean_size": 11.2, "mean_absolute_difference_in_changes_between_members_as_percent_of_their_mean_size": 5.5}, "LDA against r²SCAN+rVV10": {"on_each_member's_sign": {"agree": 6, "disagree": 0}, "on_each_pair's_order": {"agree": 12, "disagree": 2, "too_close_to_tell": 1}, "mean_difference": -18.2, "mean_absolute_difference_as_percent_of_the_mean_size": 4.6, "mean_absolute_difference_in_changes_between_members_as_percent_of_their_mean_size": 58.3}, "one-shot HSE06 against r²SCAN+rVV10": {"on_each_member's_sign": {"agree": 6, "disagree": 0}, "on_each_pair's_order": {"agree": 13, "disagree": 0, "too_close_to_tell": 2}, "mean_difference": -73.2, "mean_absolute_difference_as_percent_of_the_mean_size": 10.1, "mean_absolute_difference_in_changes_between_members_as_percent_of_their_mean_size": 2.1}, "HSE06 against r²SCAN+rVV10": {"on_each_member's_sign": {"agree": 6, "disagree": 0}, "on_each_pair's_order": {"agree": 14, "disagree": 0, "too_close_to_tell": 1}, "mean_difference": -74.8, "mean_absolute_difference_as_percent_of_the_mean_size": 10.3, "mean_absolute_difference_in_changes_between_members_as_percent_of_their_mean_size": 2.5}}}, {"quantity": "the film's gap, in eV", "methods_and_checks": ["Single points, in VASP unless another code is named, on r²SCAN+rVV10 structures that the learned potential PET-MAD searched, at 0 K with static nuclei. One-shot HSE06 is HSE06's energy and levels on r²SCAN+rVV10's orbitals, without self-consistency. The crystals' ionisation energies in HSE06, one-shot or self-consistent, against 9 from photoemission on oxides and GaN: 7% off on average (our mark is 10%), and 3 are too large in size; the changes between them are 71% off (mark 50%), and 24 of 27 go the right way. This missed our marks. A search with twice the effort, from another seed, found a lower form, by over 0.02 J/m², in 0 of 40 bare films that keep their phase. The largest gain was 0.00 J/m², or 0% of their mean surface energy. The records give the forms so found, but a film with no such start may have missed as much. One-shot gaps are wider than self-consistent ones by 10% in TiO2, 32% in CeO2, and within 5% of them in our other compounds that had both."], "members": [{"member": "at -3% biaxial strain", "note": "A film that we count as having left this phase is 0.55 J/m² lower in r²SCAN+rVV10. Any faces with which it leaves its phase are passed over, so its faces needn't be those that it has at other thicknesses.", "r²SCAN+rVV10": 4.11, "one-shot HSE06": 5.36, "HSE06": 5.25}, {"member": "at -1.5% biaxial strain", "note": "A film that we count as having left this phase is 0.56 J/m² lower in r²SCAN+rVV10. Any faces with which it leaves its phase are passed over, so its faces needn't be those that it has at other thicknesses.", "r²SCAN+rVV10": 3.94, "one-shot HSE06": 5.18, "HSE06": 5.07}, {"member": "at its crystal's own lattice", "note": "A film that we count as having left this phase is 0.64 J/m² lower in r²SCAN+rVV10. Any faces with which it leaves its phase are passed over, so its faces needn't be those that it has at other thicknesses.", "r²SCAN+rVV10": 3.77, "one-shot HSE06": 5.01, "HSE06": 4.89}, {"member": "at +1.5% biaxial strain", "note": "It keeps its phase only while its symmetry is held.", "r²SCAN+rVV10": 3.63, "one-shot HSE06": 4.87, "HSE06": 4.74}, {"member": "at +3% biaxial strain", "note": "It keeps its phase only while its symmetry is held.", "r²SCAN+rVV10": 3.51, "one-shot HSE06": 4.74, "HSE06": 4.61}, {"member": "with its lattice free", "note": "It isn't the lowest form, as even at the crystal's own lattice a film that we count as having left this phase lies 0.55 J/m² lower in r²SCAN+rVV10.", "r²SCAN+rVV10": 3.95, "one-shot HSE06": 5.19, "HSE06": 5.07}], "agreement": {"margin": 0.05, "all methods": {"on_each_member's_sign": {"agree": 6, "disagree": 0}, "on_each_pair's_order": {"agree": 14, "disagree": 0, "too_close_to_tell": 1}}, "one-shot HSE06 against r²SCAN+rVV10": {"on_each_member's_sign": {"agree": 6, "disagree": 0}, "on_each_pair's_order": {"agree": 14, "disagree": 0, "too_close_to_tell": 1}, "mean_difference": 1.24, "mean_absolute_difference_as_percent_of_the_mean_size": 32.5, "mean_absolute_difference_in_changes_between_members_as_percent_of_their_mean_size": 2.4}, "HSE06 against r²SCAN+rVV10": {"on_each_member's_sign": {"agree": 6, "disagree": 0}, "on_each_pair's_order": {"agree": 14, "disagree": 0, "too_close_to_tell": 1}, "mean_difference": 1.12, "mean_absolute_difference_as_percent_of_the_mean_size": 29.3, "mean_absolute_difference_in_changes_between_members_as_percent_of_their_mean_size": 6.3}}}, {"quantity": "the crystal's ionisation energy through the film's faces, as their mean, in eV", "methods_and_checks": ["Single points, in VASP unless another code is named, on r²SCAN+rVV10 structures that the learned potential PET-MAD searched, at 0 K with static nuclei. One-shot HSE06 is HSE06's energy and levels on r²SCAN+rVV10's orbitals, without self-consistency. The crystals' ionisation energies in HSE06, one-shot or self-consistent, against 9 from photoemission on oxides and GaN: 7% off on average (our mark is 10%), and 3 are too large in size; the changes between them are 71% off (mark 50%), and 24 of 27 go the right way. This missed our marks. A search with twice the effort, from another seed, found a lower form, by over 0.02 J/m², in 0 of 40 bare films that keep their phase. The largest gain was 0.00 J/m², or 0% of their mean surface energy. The records give the forms so found, but a film with no such start may have missed as much. One-shot gaps are wider than self-consistent ones by 10% in TiO2, 32% in CeO2, and within 5% of them in our other compounds that had both."], "members": [{"member": "at -3% biaxial strain", "note": "A film that we count as having left this phase is 0.55 J/m² lower in r²SCAN+rVV10. Any faces with which it leaves its phase are passed over, so its faces needn't be those that it has at other thicknesses.", "r²SCAN+rVV10": 8.29, "one-shot HSE06": 9.01, "HSE06": 9.05}, {"member": "at -1.5% biaxial strain", "note": "A film that we count as having left this phase is 0.56 J/m² lower in r²SCAN+rVV10. Any faces with which it leaves its phase are passed over, so its faces needn't be those that it has at other thicknesses.", "r²SCAN+rVV10": 8.23, "one-shot HSE06": 8.94, "HSE06": 8.97}, {"member": "at its crystal's own lattice", "note": "A film that we count as having left this phase is 0.64 J/m² lower in r²SCAN+rVV10. Any faces with which it leaves its phase are passed over, so its faces needn't be those that it has at other thicknesses.", "r²SCAN+rVV10": 8.17, "one-shot HSE06": 8.87, "HSE06": 8.89}, {"member": "at +1.5% biaxial strain", "note": "It keeps its phase only while its symmetry is held.", "r²SCAN+rVV10": 8.02, "one-shot HSE06": 8.72, "HSE06": 8.72}, {"member": "at +3% biaxial strain", "note": "It keeps its phase only while its symmetry is held.", "r²SCAN+rVV10": 7.88, "one-shot HSE06": 8.58, "HSE06": 8.56}, {"member": "with its lattice free", "note": "It isn't the lowest form, as even at the crystal's own lattice a film that we count as having left this phase lies 0.55 J/m² lower in r²SCAN+rVV10.", "r²SCAN+rVV10": 8.27, "one-shot HSE06": 8.98, "HSE06": 9.0}], "agreement": {"margin": 0.05, "all methods": {"on_each_member's_sign": {"agree": 6, "disagree": 0}, "on_each_pair's_order": {"agree": 13, "disagree": 0, "too_close_to_tell": 2}}, "one-shot HSE06 against r²SCAN+rVV10": {"on_each_member's_sign": {"agree": 6, "disagree": 0}, "on_each_pair's_order": {"agree": 13, "disagree": 0, "too_close_to_tell": 2}, "mean_difference": 0.707, "mean_absolute_difference_as_percent_of_the_mean_size": 8.7, "mean_absolute_difference_in_changes_between_members_as_percent_of_their_mean_size": 4.9}, "HSE06 against r²SCAN+rVV10": {"on_each_member's_sign": {"agree": 6, "disagree": 0}, "on_each_pair's_order": {"agree": 13, "disagree": 0, "too_close_to_tell": 2}, "mean_difference": 0.722, "mean_absolute_difference_as_percent_of_the_mean_size": 8.9, "mean_absolute_difference_in_changes_between_members_as_percent_of_their_mean_size": 18.5}}}, {"quantity": "the mean surface stress, in N/m", "methods_and_checks": ["Single points, in VASP unless another code is named, on r²SCAN+rVV10 structures that the learned potential PET-MAD searched, at 0 K with static nuclei. One-shot HSE06 is HSE06's energy and levels on r²SCAN+rVV10's orbitals, without self-consistency. It hasn't been checked against measurements. A search with twice the effort, from another seed, found a lower form, by over 0.02 J/m², in 0 of 40 bare films that keep their phase. The largest gain was 0.00 J/m², or 0% of their mean surface energy. The records give the forms so found, but a film with no such start may have missed as much."], "members": [{"member": "at -3% biaxial strain", "note": "A film that we count as having left this phase is 0.55 J/m² lower in r²SCAN+rVV10. Any faces with which it leaves its phase are passed over, so its faces needn't be those that it has at other thicknesses.", "r²SCAN+rVV10": 6.05}, {"member": "at -1.5% biaxial strain", "note": "A film that we count as having left this phase is 0.56 J/m² lower in r²SCAN+rVV10. Any faces with which it leaves its phase are passed over, so its faces needn't be those that it has at other thicknesses.", "r²SCAN+rVV10": 5.49}, {"member": "at its crystal's own lattice", "note": "A film that we count as having left this phase is 0.64 J/m² lower in r²SCAN+rVV10. Any faces with which it leaves its phase are passed over, so its faces needn't be those that it has at other thicknesses.", "r²SCAN+rVV10": 5.21}, {"member": "at +1.5% biaxial strain", "note": "It keeps its phase only while its symmetry is held.", "r²SCAN+rVV10": 5.05}, {"member": "at +3% biaxial strain", "note": "It keeps its phase only while its symmetry is held.", "r²SCAN+rVV10": 5.06}]}]}